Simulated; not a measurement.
{"formula": "Sr2SmBiO6", "space_group": "P2_1/c", "property": "relaxed structure and formation energy", "method": {"name": "r²SCAN", "program": "our DFT code", "known_error": "On compounds of trivalent lanthanides with 4f in the core in our tests, it missed measured volumes by 1.5% and five formation enthalpies by 0.1 eV per atom on average. Its competing phases and elements may have used any of our builds. Put on one zero, their energies agreed within 0.13 meV per atom in nine of ten, but about one magnetic run in fifty ended in another state."}, "notes": ["A learned potential took the relaxation's first steps, and DFT finished it. No distortion of lower symmetry was looked for, except any that an order of spins or orbitals brings, so the crystal may be unstable against one.", "The values with spin–orbit coupling rest on a further run, with no atom moved. All the others leave it out. In our tests on four compounds of Pb, formation energies lay 0.12 eV per atom below measured enthalpies on average without the coupling, and 0.03 below with it.", "The hull is built from a list of measured and predicted phases of these elements, in the same method. Most of those were relaxed by a learned potential and then loosely by DFT, which in a few left the potential's cell as it was.", "A label such as O1 counts that element's sites, in the structure's order.", "The relaxed crystal is itself among the listed phases, one from the Materials Project.", "Sm is calculated as trivalent, with its 4f electrons held in the core, so their moment and levels are left out. Its PAW file is pslibrary's, regenerated with an added f projector that was set by agreement with VASP.", "Holding 4f in the core leaves false steps in formation energy from one lanthanide to the next. In our tests against measurement, and relative to La₂O₃, the sesquioxides in plain r²SCAN are bound too weakly by 0.4 eV for each Pr, 0.25 for Nd and 0.1 for Sm, and too strongly by up to 0.1 for Tb to Er and 0.2 for Tm. Gd's and Lu's, with 4f in the valence, are 0.15 and 0.2 too weak on that scale. The steps are smaller in alloys. The energy above the hull mostly cancels these steps. A frozen 4f shell overstates the lanthanides' contraction. In our r²SCAN tests against measured cells, insulators' volumes were typically 2% too large with Pr or Nd and 1 to 2% too small with Dy to Tm, against 0.5% too large with Y, La or Lu. Sm's empty 4f level may really lie below the conduction band, and narrow the gap.", "The gap in r²SCAN is usually too narrow, unless a real 4f level lies inside it.", "Its values with spin–orbit coupling are our DFT code's without it, plus the changes that VASP finds in r²SCAN, since our DFT code can't add it with our PAW files that hold 4f electrons in the core."], "caution": "Some of these results are doubtful; see the notes after them.", "structure": {"cell": {"a": 5.935, "b": 6.086, "c": 10.327, "beta": 124.85}, "sites": [["Sr", "4e", 0.2623, 0.0464, 0.7498], ["Sm", "2a", 0, 0, 0], ["Bi", "2d", 0.5, 0, 0.5], ["O", "4e", 0.164, 0.0374, 0.2624], ["O", "4e", 0.2655, 0.6944, 0.0502], ["O", "4e", 0.3648, 0.2161, 0.0548]], "relaxed_in": "r²SCAN", "before_relaxation": {"source": "a calculated one from the Materials Project", "space_group": "P2_1/c", "cell": {"a": 5.98, "b": 6.169, "c": 10.446, "beta": 124.9}, "sites": [["Sr", "4e", 0.2605, 0.0481, 0.7473], ["Sm", "2a", 0, 0, 0], ["Bi", "2d", 0.5, 0, 0.5], ["O", "4e", 0.1611, 0.0419, 0.2606], ["O", "4e", 0.2592, 0.6944, 0.0484], ["O", "4e", 0.3648, 0.2152, 0.057]]}}, "values": {"formation_energy_eV_per_atom": -2.621, "energy_above_hull_meV_per_atom": 0, "band_gap_eV": 2.64, "gap_is_direct": false, "least_direct_gap_eV": 2.86, "density_g_per_cm3": 6.84, "volume_Å3_per_atom": 15.31, "magnetic_order_without_4f_moments": "none", "formation_energy_with_spin_orbit_eV_per_atom": -2.58, "band_gap_with_spin_orbit_eV": 2.63, "least_direct_gap_with_spin_orbit_eV": 2.88, "dimensions_of_bonding": 3, "is_polar": false, "nearest_neighbours_Å": {"Bi–O": 2.1, "Sm–O": 2.3, "Sr–O": 2.51}, "neighbours": {"Sr": "8 O at 2.51 to 3.03 Å [2 more O at 3.52 to 3.62 Å]", "Sm": "6 O (2 at 2.30 and 4 at 2.31 Å) [SmO₆ octahedron]", "Bi": "6 O (2 at 2.10 and 4 at 2.11 Å) [BiO₆ octahedron]", "O1": "1 Bi at 2.11 Å, 1 Sm at 2.31 Å and 2 Sr at 2.51 and 2.62 Å", "O2": "1 Bi at 2.10 Å, 1 Sm at 2.30 Å and 3 Sr (1 at 2.54, 1 at 2.83 and 1 at 3.02 Å)", "O3": "1 Bi at 2.11 Å, 1 Sm at 2.31 Å and 3 Sr (1 at 2.53, 1 at 2.81 and 1 at 3.03 Å)"}, "shortest_distances_of_other_pairs_Å": {"Sr–Sm": 3.48, "Sr–Bi": 3.48}, "lowest_mixture_of_other_formulas": [{"formula": "Sr4Bi2O9", "space_group": "P2_1/c", "share_of_atoms": 0.75, "formation_energy_eV_per_atom": -2.206, "structure_is_by_analogy": true}, {"formula": "Sm2O3", "space_group": "Ia-3", "share_of_atoms": 0.25, "formation_energy_eV_per_atom": -3.729, "structure_is_from": "the Materials Project"}], "energy_above_that_mixture_meV_per_atom": -34}, "notes_on_the_results": {"notes": ["Through its 8 O, Sr shares faces with 1 Sm and 1 Bi, edges with 4 Sr, 2 Sm and 2 Bi, and corners with 6 Sr, 1 Sm and 1 Bi. Through its 6 O, Sm shares faces with 2 Sr, edges with 4 Sr, and corners with 2 Sr and 6 Bi. Through its 6 O, Bi shares faces with 2 Sr, edges with 4 Sr, and corners with 2 Sr and 6 Sm.", "The formation energy is relative to fcc Sr (ferromagnetic in r²SCAN, unlike the real metal; the moments lower that metal by about 8 meV per Sr atom), rhombohedral Sm, rhombohedral Bi and O₂ molecules.", "Learned potentials relaxed some other structures of this formula and put them higher, and DFT didn't calculate them, so one may still be lower. The nearest are in space groups Pn-3 and Fm-3m, and are estimated to lie about 45 and 135 meV per atom higher.", "No moments survive from a start with parallel spins.", "The band gap is indirect, from the zone-boundary point k = (0, 0.5, 0.5) to Γ. The least direct gap lies at Γ. Here k is in the reciprocal axes of the conventional cell.", "In VASP's r²SCAN, the gap with spin–orbit coupling is 2.62 eV, against 2.63 eV without it."]}, "run_times": {"relaxation_and_ground_state": ["The learned potential PET-OMat, first guess at the structure, which DFT may not use (20 atoms): 9 s on 4 vCPUs (Intel Xeon).", "Our DFT code, r²SCAN single point, 2 runs (20 atoms): 14 s (36 k-points, spin-polarised) and 21 s (126 k-points) on 4 vCPUs (AMD EPYC).", "Our DFT code, r²SCAN relaxation (20 atoms, 36 k-points, 6 steps): 22 s on 4 vCPUs (Intel Xeon 6975P-C).", "Our DFT code, r²SCAN single point with band energies (20 atoms, 36 k-points, bands at 96 k-points): 17 s on 16 vCPUs (Intel Xeon).", "Our DFT code, r²SCAN single point with band energies (20 atoms, 36 k-points, bands at 19 k-points): 21 s on 4 vCPUs (Intel Xeon)."]}}